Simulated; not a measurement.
{"series": "Loss of nacnac from M(nacnac)3 as a radical, in the gas", "what_changes": "the central atom, M", "about": "These values are gathered from the members' own records, and the series may have further members that aren't given here. A pair of members is compared in the methods that have both. The methods disagree on it if two put it in opposite orders, each by more than any stated margin, and it's otherwise too close to tell if one is within that margin. Signs are counted likewise. A percentage is null where the mean size is within the margin. Agreement between methods doesn't show that they're right.", "quantities": [{"quantity": "the reaction's enthalpy at 298 K, in kJ/mol", "methods_and_checks": [{"for": ["Sc(nacnac)3", "Y(nacnac)3", "La(nacnac)3", "Cr(nacnac)3", "Fe(nacnac)3", "Ru(nacnac)3", "Co(nacnac)3", "Ir(nacnac)3"], "about": "Single points, in Gaussian bases, on PBE0-D3(BJ) structures, with shared vibrational and spin–orbit terms. CCSD(T) is in a triple-zeta basis, with MP2's correction to quadruple zeta. A member may never have been made. The check that follows covers only the members that are marked as within it. On 30 measured transition metals' bond enthalpies (nearly all to F, Cl or methyl, and none of them to Zr or Hf), ωB97M-V is off by a mean of 18 kJ/mol (4.8%), and passes the marks that were set beforehand."}, {"for": ["Al(nacnac)3", "Ga(nacnac)3", "In(nacnac)3"], "about": "Single points, in Gaussian bases, on PBE0-D3(BJ) structures, with shared vibrational and spin–orbit terms. CCSD(T) is in a triple-zeta basis, with MP2's correction to quadruple zeta. A member may never have been made. The check that follows covers only the members that are marked as within it. On 36 measured main-group bond enthalpies (nearly all to H, halogens or alkyls, and none of them to Ga or In), ωB97M-V is off by a mean of 10 kJ/mol (3.1%), and passes the marks that were set beforehand."}], "members": [{"member": "Sc(nacnac)3", "note": "Without the double hybrid the functionals' values of the reaction energy still span 70 kJ/mol, and no CCSD(T) decides between them.", "ωB97M-V": 437.7, "PBE0-D3(BJ)": 382.3, "r²SCAN-D4": 367.6, "ωB97M(2)": 443.7}, {"member": "Y(nacnac)3", "note": "Without the double hybrid the functionals' values of the reaction energy still span 76 kJ/mol, and no CCSD(T) decides between them.", "ωB97M-V": 490.7, "PBE0-D3(BJ)": 429.0, "r²SCAN-D4": 415.0, "ωB97M(2)": 485.1}, {"member": "La(nacnac)3", "note": "Without the double hybrid the functionals' values of the reaction energy still span 64 kJ/mol, and no CCSD(T) decides between them.", "ωB97M-V": 465.4, "PBE0-D3(BJ)": 413.6, "r²SCAN-D4": 401.0, "ωB97M(2)": 455.8}, {"member": "Cr(nacnac)3", "ωB97M-V": 296.6, "PBE0-D3(BJ)": 281.4, "r²SCAN-D4": 303.9, "ωB97M(2)": 320.9}, {"member": "Fe(nacnac)3", "note": "Without the double hybrid the functionals' values of the reaction energy still span 63 kJ/mol, and no CCSD(T) decides between them. The methods disagree on the spin of Fe(nacnac)3: the sextet is lower in PBE0-D3(BJ). Every value is for the doublet. The methods disagree on the spin of Fe(nacnac)2: the triplet is lower in ωB97M(2). Every value is for the quintet. Its own record has more doubts.", "ωB97M-V": 159.8, "PBE0-D3(BJ)": 111.4, "r²SCAN-D4": 174.7, "ωB97M(2)": 244.8}, {"member": "Ru(nacnac)3", "note": "In ωB97M-V the triplet of Ru(nacnac)2 is only 11 kJ/mol higher, which is too little to be sure of its spin.", "ωB97M-V": 334.3, "PBE0-D3(BJ)": 303.8, "r²SCAN-D4": 304.4, "ωB97M(2)": 335.0}, {"member": "Co(nacnac)3", "note": "Without the double hybrid the functionals' values of the reaction energy still span 59 kJ/mol, and no CCSD(T) decides between them. Its own record has more doubts.", "ωB97M-V": 136.7, "PBE0-D3(BJ)": 93.9, "r²SCAN-D4": 153.2, "ωB97M(2)": 230.4}, {"member": "Ir(nacnac)3", "ωB97M-V": 361.9, "PBE0-D3(BJ)": 346.8, "r²SCAN-D4": 324.6, "ωB97M(2)": 382.5}, {"member": "Al(nacnac)3", "note": "The DFT code warned of Al(nacnac)2 in ωB97M-V (changed spin), so that method's value is less sure. The DFT code warned of Al(nacnac)2 in ωB97M(2) (changed spin), so that method's value is less sure. The DFT code warned of Al(nacnac)2 in r²SCAN-D4 (changed spin), so that method's value is less sure.", "ωB97M-V": 362.5, "PBE0-D3(BJ)": 298.5, "r²SCAN-D4": 283.2, "ωB97M(2)": 365.4}, {"member": "Ga(nacnac)3", "note": "The DFT code warned of Ga(nacnac)2 in ωB97M-V (changed spin), so that method's value is less sure. The DFT code warned of Ga(nacnac)2 in ωB97M(2) (changed spin), so that method's value is less sure. The DFT code warned of Ga(nacnac)2 in r²SCAN-D4 (changed spin), so that method's value is less sure.", "ωB97M-V": 329.4, "PBE0-D3(BJ)": 268.5, "r²SCAN-D4": 256.4, "ωB97M(2)": 336.4}, {"member": "In(nacnac)3", "ωB97M-V": 352.9, "PBE0-D3(BJ)": 328.6, "r²SCAN-D4": 322.4, "ωB97M(2)": 358.3}], "agreement": {"margin": 4.0, "all methods": {"on_each_member's_sign": {"agree": 11, "disagree": 0}, "on_each_pair's_order": {"agree": 47, "disagree": 4, "too_close_to_tell": 4}}, "PBE0-D3(BJ) against ωB97M-V": {"on_each_member's_sign": {"agree": 11, "disagree": 0}, "on_each_pair's_order": {"agree": 51, "disagree": 3, "too_close_to_tell": 1}, "mean_difference": -42.7, "mean_absolute_difference_as_percent_of_the_mean_size": 12.6, "mean_absolute_difference_in_changes_between_members_as_percent_of_their_mean_size": 17.1}, "r²SCAN-D4 against ωB97M-V": {"on_each_member's_sign": {"agree": 11, "disagree": 0}, "on_each_pair's_order": {"agree": 48, "disagree": 4, "too_close_to_tell": 3}, "mean_difference": -38.3, "mean_absolute_difference_as_percent_of_the_mean_size": 13.4, "mean_absolute_difference_in_changes_between_members_as_percent_of_their_mean_size": 34.1}, "ωB97M(2) against ωB97M-V": {"on_each_member's_sign": {"agree": 11, "disagree": 0}, "on_each_pair's_order": {"agree": 53, "disagree": 0, "too_close_to_tell": 2}, "mean_difference": 20.9, "mean_absolute_difference_as_percent_of_the_mean_size": 7.0, "mean_absolute_difference_in_changes_between_members_as_percent_of_their_mean_size": 28.1}}}]}